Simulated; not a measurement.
{"material": "amorphous Fe₇₉B₁₄Si₄Nb₂Cu₁", "nominal_atomic_percent": {"B": 14.0, "Cu": 1.0, "Fe": 79.0, "Nb": 2.0, "Si": 4.0}, "how_its_cells_were_made": "The learned potential PET-OMat-S 1.0 cooled 4 melts of about 100 atoms (starting temperature 2500 to 2700 K) at 69 to 75 K/ps, with its pressure corrected to DFT's, to 45% of their starting temperature, and then to 300 K in a few ps. VASP, in r²SCAN at one k-point, with collinear spin from a ferromagnetic start, then relaxed each glass's atoms and volume at 0 K. So fast a quench leaves more disorder than a real glass has, and the composition may really crystallise or unmix.", "cell": "Number 3 of 4. One cell's values scatter about the glass's.", "atoms_in_the_cell": {"B": 15, "Cu": 1, "Fe": 81, "Nb": 2, "Si": 4}, "structure": {"method": "A learned potential's quench, relaxed in r²SCAN by VASP.", "cubic_cell_side_angstrom": 10.441, "positions_angstrom": {"B": [[0.22, 7.45, 4.86], [10.23, 9.12, 10.14], [10.36, 6.16, 7.97], [2.24, 0.23, 0.02], [4.55, 1.93, 0.76], [0.9, 9.88, 6.73], [3.91, 9.81, 7.97], [8.51, 1.77, 5.88], [5.36, 10.12, 4.18], [5.11, 0.79, 7.81], [10.12, 1.8, 8.93], [2.9, 4.13, 8.27], [2.79, 9.06, 2.78], [7.47, 1.13, 1.86], [1.68, 3.96, 1.65]], "Cu": [[7.44, 0.26, 7.79]], "Fe": [[2.6, 8.33, 7.14], [2.28, 6.45, 5.41], [1.92, 4.56, 10.0], [3.26, 2.66, 2.81], [2.71, 0.63, 6.65], [1.58, 6.09, 1.3], [7.23, 2.72, 3.9], [5.45, 1.27, 2.75], [4.23, 5.36, 7.15], [0.69, 0.61, 4.87], [1.27, 4.56, 3.84], [6.28, 4.31, 8.3], [7.87, 9.05, 10.12], [8.2, 3.9, 10.04], [6.98, 0.48, 5.17], [5.48, 6.51, 2.52], [3.48, 7.51, 1.4], [5.06, 9.0, 2.47], [4.75, 1.91, 4.95], [9.93, 7.52, 1.02], [8.18, 4.12, 6.06], [1.4, 7.42, 9.51], [7.66, 4.8, 2.0], [8.48, 2.57, 7.92], [8.4, 5.58, 8.01], [6.41, 2.82, 1.09], [9.13, 10.19, 1.54], [1.24, 0.17, 2.62], [10.15, 5.58, 9.89], [3.78, 6.18, 9.53], [1.83, 3.87, 6.52], [5.81, 5.23, 0.32], [1.59, 8.97, 4.94], [7.23, 10.0, 3.11], [3.91, 8.34, 4.54], [3.29, 0.23, 4.03], [5.34, 4.11, 3.16], [5.96, 0.11, 0.61], [5.79, 4.07, 5.67], [10.19, 2.85, 5.31], [8.65, 7.07, 5.4], [6.45, 8.24, 4.84], [3.26, 5.79, 3.17], [4.94, 10.05, 6.18], [9.07, 1.12, 3.72], [6.1, 1.94, 9.28], [0.3, 0.69, 0.13], [1.63, 9.81, 8.73], [7.23, 5.57, 4.2], [0.59, 2.46, 2.66], [3.57, 0.18, 1.52], [4.23, 3.45, 9.64], [1.9, 2.21, 8.75], [8.31, 1.24, 10.13], [9.71, 10.15, 8.37], [10.12, 4.72, 1.63], [8.83, 2.61, 1.75], [2.42, 2.22, 0.67], [9.77, 6.35, 3.32], [9.3, 7.74, 8.87], [10.41, 3.93, 8.07], [6.48, 2.15, 6.71], [0.3, 7.85, 6.9], [1.88, 5.88, 7.77], [5.76, 9.39, 8.84], [7.54, 8.31, 7.25], [4.15, 2.7, 7.27], [1.49, 8.95, 0.96], [7.9, 6.44, 0.08], [3.88, 0.87, 9.45], [3.64, 8.81, 9.8], [6.26, 6.88, 8.75], [9.85, 8.9, 3.41], [10.41, 5.45, 5.91], [1.47, 7.5, 3.14], [0.31, 1.43, 7.06], [0.11, 3.05, 0.04], [4.87, 7.79, 6.97], [3.54, 4.15, 4.95], [4.9, 6.19, 4.87], [3.74, 4.48, 1.26]], "Nb": [[9.15, 9.71, 5.77], [7.72, 7.67, 2.46]], "Si": [[6.65, 6.16, 6.47], [9.22, 4.12, 3.73], [5.74, 7.87, 0.42], [2.13, 2.31, 4.82]]}}, "density": {"method": "The volume that VASP's r²SCAN gave after the learned potential's quench.", "known_error": "Against 31 measured amorphous metals it was 3% high on average, and its root-mean-square error in a change was 9%.", "g_per_cm3": 7.36}}